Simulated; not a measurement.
{"formula": "CsHgScCl6", "space_group": "P312", "property": "band gap", "method": {"name": "HSE06, without phonons or spin–orbit coupling, but for the values that name the coupling", "program": "dft"}, "notes": ["The change that spin–orbit coupling makes to the gap is from HSE06 made self-consistent with it."], "values": {"band_gap_eV": 4.07, "gap_type": "direct", "valence_top_at": "Γ", "conduction_bottom_at": "Γ", "least_direct_gap_eV": 4.07, "band_gap_with_spin_orbit_eV": 4.04, "least_direct_gap_with_spin_orbit_eV": 4.04}, "structure": {"cell": {"a": 6.722, "c": 7.629}, "sites": [["Cs", "1a", 0, 0, 0], ["Hg", "1d", "1/3", "2/3", 0.5], ["Sc", "1f", "2/3", "1/3", 0.5], ["Cl", "6l", 0.382, 0.0199, 0.3068]], "relaxed_in": "r²SCAN+rVV10", "starting_structure": "a calculated one from the Alexandria database"}, "ground_state": {"method": "r²SCAN+rVV10", "program": "dft", "energy_above_hull_meV_per_atom": 59, "band_gap_eV": 3.15, "band_gap_with_spin_orbit_eV": 3.11, "magnetic_order": "none"}, "notes_on_the_results": {"on_the_method": {"known_error": "In our tests on ten ionic halides to which it gave 4 to 6 eV, HSE06 was 1.1 to 2.6 eV narrower than the measured band gap."}}, "run_times": {"this_property": ["HSE06 single point with band energies, 2 runs (9 atoms, 3×3×3 k-mesh): 10 s (bands at 1 k-point) and 12 s (bands at 5 k-points) on 16 vCPUs.", "HSE06+SOC single point with band energies (9 atoms, 3×3×3 k-mesh, bands at 1 k-point): 44 s on 16 vCPUs (AMD EPYC).", "Together these used 18 vCPU-minutes."]}}